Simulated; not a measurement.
{"material": "amorphous Al₀.₅Ho₀.₅O₀.₉₁N₀.₃₉ on GaN", "family": "amorphous insulators on GaN and silicon carbide", "design": {"channel": "GaN", "host": "Al", "guest": "Ho", "share": 0.5, "nitrogen": 0.3}, "what": "one periodic stack of amorphous Al₀.₅Ho₀.₅O₀.₉₁N₀.₃₉ and GaN(0001), with two interfaces", "formula": "Al25Ga120Ho25H18N142O51", "method": "Quenched from the melt with the learned potential PET-MAD, and partly relaxed in r²SCAN (our DFT code) with the channel's inner planes held. The barriers use this stack's line-up, HSE06 edges for the channel, and dielectric-dependent PBE0 edges for the vibrating glass. The channel is two mirrored halves, whose backs are capped with hydrogen and face each other across a gap.", "check_against_measurements": {"summary": "Barriers for holes were compared with 18 photoemission values from three groups, mostly of simple oxides on GaN. A change of insulator within one group's values was 0.63 eV off, against 1.03 eV for predicting no change, but among the metal oxides alone it was hardly better than predicting no change. Barriers for electrons failed the same check (1.6 eV off, no better than no change), and oxynitrides, the interface's own dipole and the other properties are unchecked.", "properties": {"barrier for holes": {"bar": "missed, with an error in a change of 0.63 eV, where 0.5 was allowed and predicting no change gives 1.03", "least_change_taken_as_resolved": "0.65 eV"}}, "failed": {"barrier for electrons": "an error in a change of 1.63 eV, against a bar of 0.50 and 1.60 for predicting no change"}}, "known_limit": "Against 12 measured cases on GaN and SiC, ten of this method's conduction edges were within about 0.8 eV, as often high as low. MgO's was about 3 eV too low, and that of an oxide of Al and Ti 1.5 eV too high. So a change in the barrier for electrons between insulators was no better than predicting none. Where our DFT code holds a lanthanide's 4f shell in the core, it uses pslibrary's PAW files with an added f projector. That projector was set by agreement with VASP, so a repeat in VASP isn't wholly independent.", "caveats": ["The learned potential treated Ho as Y. DFT has Ho with its 4f shell in the core, so the edges leave out any 4f levels.", "By our own rule, a cell is partly crystallised if its cations' strongest Bragg peak is over half a perfect crystal's. Glassy ones have 0.15 to 0.4 of it, and some lie between.", "The hybrid's gaps of these glasses can miss those of real films by about 2 eV either way. Silica's is 9.9 eV against a measured 8.9 (Afanas'ev and Stesmans, 2000), and MgO's barriers on GaN are 2.3 eV for holes and 0.1 for electrons, against a measured 1.2 and 2.8 (Supardan and colleagues, 2019)."], "against_photoemission": "This very pair wasn't compared. In the check's Al₂O₃ on GaN, the insulator's conduction edge over the channel's valence edge is 0.13 eV above the median of 3 series of measurements (whose values span 0.8 eV), and the barrier for holes is within 0.1 eV of the median of 2 series of measurements (whose values span 0.8 eV). In the check's Al₀.₆₄Ti₀.₃₆O₁.₆₈ on GaN, the insulator's conduction edge over the channel's valence edge is 1.55 eV above one group's measured value, and the barrier for holes is 0.66 eV above one group's measured value. Nitrogen moves the valence edge, and this design may miss by another amount.", "quench_ps": 13.8, "partly_crystallised": false, "strongest_bragg_peak_of_the_cations": 0.163, "barriers_ev": {"electrons": 0.495, "holes": 0.794}, "r2scan_gap_at_one_k_point_ev": 1.336, "largest_force_left_ev_angstrom": 0.081, "structure_from_learned_potential": {"lattice_angstrom": [[9.567, 5.524, 0.0], [-9.567, 5.524, 0.0], [0.0, 0.0, 46.749]], "sites_fractional": [["Ga", 0.9969, 0.498, 0.5993], ["Ga", 0.1621, 0.8303, 0.6008], ["Ga", 0.0015, 0.9997, 0.5949], ["Ga", 0.1613, 0.3293, 0.6015], ["Ga", 0.3307, 0.6631, 0.604], ["Ga", 0.3286, 0.1658, 0.6015], ["Ga", 0.4932, 0.4973, 0.601], ["Ga", 0.6627, 0.8319, 0.5979], ["Ga", 0.494, 0.9943, 0.5998], ["Ga", 0.6618, 0.3353, 0.5994], ["Ga", 0.8285, 0.6661, 0.597], ["Ga", 0.8294, 0.1683, 0.6024], ["N", 0.1657, 0.6656, 0.5875], ["N", 0.328, 0.9976, 0.5868], ["N", 0.1679, 0.168, 0.585], ["N", 0.3271, 0.4989, 0.5869], ["N", 0.4952, 0.831, 0.5862], ["N", 0.4936, 0.3314, 0.5862], ["N", 0.6613, 0.6641, 0.5854], ["N", 0.8311, 0.0023, 0.5867], ["N", 0.6619, 0.1649, 0.5877], ["N", 0.83, 0.4975, 0.5857], ["N", 0.9986, 0.8291, 0.5846], ["N", 0.9939, 0.3307, 0.5867], ["Ga", 0.1677, 0.6668, 0.5454], ["Ga", 0.3324, 0.0, 0.545], ["Ga", 0.1687, 0.1686, 0.5441], ["Ga", 0.3324, 0.5004, 0.5455], ["Ga", 0.4981, 0.8324, 0.5447], ["Ga", 0.4986, 0.3332, 0.5448], ["Ga", 0.6652, 0.6657, 0.5441], ["Ga", 0.8324, 0.0009, 0.5445], ["Ga", 0.6664, 0.1663, 0.5453], ["Ga", 0.8331, 0.499, 0.5442], ["Ga", 0.0007, 0.8323, 0.5435], ["Ga", 0.9995, 0.3326, 0.5451], ["N", 0.0, 0.5, 0.5309], ["N", 0.1667, 0.8333, 0.5309], ["N", 0.0, 0.0, 0.5309], ["N", 0.1667, 0.3333, 0.5309], ["N", 0.3333, 0.6667, 0.5309], ["N", 0.3333, 0.1667, 0.5309], ["N", 0.5, 0.5, 0.5309], ["N", 0.6667, 0.8333, 0.5309], ["N", 0.5, 0.0, 0.5309], ["N", 0.6667, 0.3333, 0.5309], ["N", 0.8333, 0.6667, 0.5309], ["N", 0.8333, 0.1667, 0.5309], ["Ga", 0.0, 0.5, 0.4891], ["Ga", 0.1667, 0.8333, 0.4891], ["Ga", 0.0, 0.0, 0.4891], ["Ga", 0.1667, 0.3333, 0.4891], ["Ga", 0.3333, 0.6667, 0.4891], ["Ga", 0.3333, 0.1667, 0.4891], ["Ga", 0.5, 0.5, 0.4891], ["Ga", 0.6667, 0.8333, 0.4891], ["Ga", 0.5, 0.0, 0.4891], ["Ga", 0.6667, 0.3333, 0.4891], ["Ga", 0.8333, 0.6667, 0.4891], ["Ga", 0.8333, 0.1667, 0.4891], ["N", 0.1667, 0.6667, 0.4754], ["N", 0.3333, 1.0, 0.4754], ["N", 0.1667, 0.1667, 0.4754], ["N", 0.3333, 0.5, 0.4754], ["N", 0.5, 0.8333, 0.4754], ["N", 0.5, 0.3333, 0.4754], ["N", 0.6667, 0.6667, 0.4754], ["N", 0.8333, 1.0, 0.4754], ["N", 0.6667, 0.1667, 0.4754], ["N", 0.8333, 0.5, 0.4754], ["N", 0.0, 0.8333, 0.4754], ["N", 1.0, 0.3333, 0.4754], ["Ga", 0.1667, 0.6667, 0.4335], ["Ga", 0.3333, 1.0, 0.4335], ["Ga", 0.1667, 0.1667, 0.4335], ["Ga", 0.3333, 0.5, 0.4335], ["Ga", 0.5, 0.8333, 0.4335], ["Ga", 0.5, 0.3333, 0.4335], ["Ga", 0.6667, 0.6667, 0.4335], ["Ga", 0.8333, 1.0, 0.4335], ["Ga", 0.6667, 0.1667, 0.4335], ["Ga", 0.8333, 0.5, 0.4335], ["Ga", 0.0, 0.8333, 0.4335], ["Ga", 1.0, 0.3333, 0.4335], ["N", 0.0, 0.5, 0.4198], ["N", 0.1667, 0.8333, 0.4198], ["N", 0.0, 0.0, 0.4198], ["N", 0.1667, 0.3333, 0.4198], ["N", 0.3333, 0.6667, 0.4198], ["N", 0.3333, 0.1667, 0.4198], ["N", 0.5, 0.5, 0.4198], ["N", 0.6667, 0.8333, 0.4198], ["N", 0.5, 0.0, 0.4198], ["N", 0.6667, 0.3333, 0.4198], ["N", 0.8333, 0.6667, 0.4198], ["N", 0.8333, 0.1667, 0.4198], ["Ga", 0.0, 0.5, 0.378], ["Ga", 0.1667, 0.8333, 0.378], ["Ga", 0.0, 0.0, 0.378], ["Ga", 0.1667, 0.3333, 0.378], ["Ga", 0.3333, 0.6667, 0.378], ["Ga", 0.3333, 0.1667, 0.378], ["Ga", 0.5, 0.5, 0.378], ["Ga", 0.6667, 0.8333, 0.378], ["Ga", 0.5, 0.0, 0.378], ["Ga", 0.6667, 0.3333, 0.378], ["Ga", 0.8333, 0.6667, 0.378], ["Ga", 0.8333, 0.1667, 0.378], ["N", 0.1667, 0.6667, 0.3643], ["N", 0.3333, 1.0, 0.3643], ["N", 0.1667, 0.1667, 0.3643], ["N", 0.3333, 0.5, 0.3643], ["N", 0.5, 0.8333, 0.3643], ["N", 0.5, 0.3333, 0.3643], ["N", 0.6667, 0.6667, 0.3643], ["N", 0.8333, 1.0, 0.3643], ["N", 0.6667, 0.1667, 0.3643], ["N", 0.8333, 0.5, 0.3643], ["N", 0.0, 0.8333, 0.3643], ["N", 1.0, 0.3333, 0.3643], ["H", 0.3333, 1.0, 0.3424], ["H", 0.1667, 0.1667, 0.3424], ["H", 0.3333, 0.5, 0.3424], ["H", 0.5, 0.8333, 0.3424], ["H", 0.6667, 0.6667, 0.3424], ["H", 0.6667, 0.1667, 0.3424], ["H", 0.8333, 0.5, 0.3424], ["H", 0.0, 0.8333, 0.3424], ["H", 1.0, 0.3333, 0.3424], ["Ga", 0.0066, 0.5074, 0.0027], ["Ga", 0.1735, 0.8394, 0.9986], ["Ga", 0.0031, 0.002, 0.0027], ["Ga", 0.1725, 0.3359, 0.0039], ["Ga", 0.3397, 0.6727, 0.9988], ["Ga", 0.3411, 0.1726, 0.0015], ["Ga", 0.5059, 0.5064, 0.996], ["Ga", 0.6736, 0.8442, 0.9943], ["Ga", 0.5102, 0.009, 0.997], ["Ga", 0.6718, 0.3339, 0.0032], ["Ga", 0.8295, 0.6641, 0.9994], ["Ga", 0.8408, 0.1746, 0.0013], ["N", 0.1751, 0.6752, 0.0138], ["N", 0.3403, 0.0055, 0.0133], ["N", 0.1722, 0.1696, 0.0152], ["N", 0.3404, 0.5053, 0.0126], ["N", 0.5054, 0.8373, 0.012], ["N", 0.5048, 0.341, 0.0136], ["N", 0.6676, 0.6731, 0.0115], ["N", 0.8367, 0.0028, 0.0139], ["N", 0.6724, 0.169, 0.0153], ["N", 0.8388, 0.5054, 0.0148], ["N", 0.0002, 0.8314, 0.0128], ["N", 0.0087, 0.3408, 0.0154], ["Ga", 0.169, 0.6687, 0.0555], ["Ga", 0.335, 0.0003, 0.055], ["Ga", 0.1675, 0.1666, 0.0567], ["Ga", 0.3359, 0.5022, 0.0552], ["Ga", 0.5017, 0.8345, 0.054], ["Ga", 0.5004, 0.3351, 0.0555], ["Ga", 0.6663, 0.6683, 0.054], ["Ga", 0.8321, 0.999, 0.0553], ["Ga", 0.6664, 0.1657, 0.056], ["Ga", 0.8341, 0.5013, 0.0562], ["Ga", 1.0, 0.8321, 0.0552], ["Ga", 0.0002, 0.3336, 0.0566], ["N", 0.0, 0.5, 0.0692], ["N", 0.1667, 0.8333, 0.0692], ["N", 0.0, 0.0, 0.0692], ["N", 0.1667, 0.3333, 0.0692], ["N", 0.3333, 0.6667, 0.0692], ["N", 0.3333, 0.1667, 0.0692], ["N", 0.5, 0.5, 0.0692], ["N", 0.6667, 0.8333, 0.0692], ["N", 0.5, 0.0, 0.0692], ["N", 0.6667, 0.3333, 0.0692], ["N", 0.8333, 0.6667, 0.0692], ["N", 0.8333, 0.1667, 0.0692], ["Ga", 0.0, 0.5, 0.1111], ["Ga", 0.1667, 0.8333, 0.1111], ["Ga", 0.0, 0.0, 0.1111], ["Ga", 0.1667, 0.3333, 0.1111], ["Ga", 0.3333, 0.6667, 0.1111], ["Ga", 0.3333, 0.1667, 0.1111], ["Ga", 0.5, 0.5, 0.1111], ["Ga", 0.6667, 0.8333, 0.1111], ["Ga", 0.5, 0.0, 0.1111], ["Ga", 0.6667, 0.3333, 0.1111], ["Ga", 0.8333, 0.6667, 0.1111], ["Ga", 0.8333, 0.1667, 0.1111], ["N", 0.1667, 0.6667, 0.1248], ["N", 0.3333, 1.0, 0.1248], ["N", 0.1667, 0.1667, 0.1248], ["N", 0.3333, 0.5, 0.1248], ["N", 0.5, 0.8333, 0.1248], ["N", 0.5, 0.3333, 0.1248], ["N", 0.6667, 0.6667, 0.1248], ["N", 0.8333, 1.0, 0.1248], ["N", 0.6667, 0.1667, 0.1248], ["N", 0.8333, 0.5, 0.1248], ["N", 0.0, 0.8333, 0.1248], ["N", 1.0, 0.3333, 0.1248], ["Ga", 0.1667, 0.6667, 0.1667], ["Ga", 0.3333, 1.0, 0.1667], ["Ga", 0.1667, 0.1667, 0.1667], ["Ga", 0.3333, 0.5, 0.1667], ["Ga", 0.5, 0.8333, 0.1667], ["Ga", 0.5, 0.3333, 0.1667], ["Ga", 0.6667, 0.6667, 0.1667], ["Ga", 0.8333, 1.0, 0.1667], ["Ga", 0.6667, 0.1667, 0.1667], ["Ga", 0.8333, 0.5, 0.1667], ["Ga", 0.0, 0.8333, 0.1667], ["Ga", 1.0, 0.3333, 0.1667], ["N", 0.0, 0.5, 0.1804], ["N", 0.1667, 0.8333, 0.1804], ["N", 0.0, 0.0, 0.1804], ["N", 0.1667, 0.3333, 0.1804], ["N", 0.3333, 0.6667, 0.1804], ["N", 0.3333, 0.1667, 0.1804], ["N", 0.5, 0.5, 0.1804], ["N", 0.6667, 0.8333, 0.1804], ["N", 0.5, 0.0, 0.1804], ["N", 0.6667, 0.3333, 0.1804], ["N", 0.8333, 0.6667, 0.1804], ["N", 0.8333, 0.1667, 0.1804], ["Ga", 0.0, 0.5, 0.2222], ["Ga", 0.1667, 0.8333, 0.2222], ["Ga", 0.0, 0.0, 0.2222], ["Ga", 0.1667, 0.3333, 0.2222], ["Ga", 0.3333, 0.6667, 0.2222], ["Ga", 0.3333, 0.1667, 0.2222], ["Ga", 0.5, 0.5, 0.2222], ["Ga", 0.6667, 0.8333, 0.2222], ["Ga", 0.5, 0.0, 0.2222], ["Ga", 0.6667, 0.3333, 0.2222], ["Ga", 0.8333, 0.6667, 0.2222], ["Ga", 0.8333, 0.1667, 0.2222], ["N", 0.1667, 0.6667, 0.2359], ["N", 0.3333, 1.0, 0.2359], ["N", 0.1667, 0.1667, 0.2359], ["N", 0.3333, 0.5, 0.2359], ["N", 0.5, 0.8333, 0.2359], ["N", 0.5, 0.3333, 0.2359], ["N", 0.6667, 0.6667, 0.2359], ["N", 0.8333, 1.0, 0.2359], ["N", 0.6667, 0.1667, 0.2359], ["N", 0.8333, 0.5, 0.2359], ["N", 0.0, 0.8333, 0.2359], ["N", 1.0, 0.3333, 0.2359], ["H", 0.3333, 1.0, 0.2577], ["H", 0.1667, 0.1667, 0.2577], ["H", 0.3333, 0.5, 0.2577], ["H", 0.5, 0.8333, 0.2577], ["H", 0.6667, 0.6667, 0.2577], ["H", 0.6667, 0.1667, 0.2577], ["H", 0.8333, 0.5, 0.2577], ["H", 0.0, 0.8333, 0.2577], ["H", 1.0, 0.3333, 0.2577], ["N", 0.1526, 0.8236, 0.6451], ["O", 0.3013, 0.8371, 0.6942], ["Ho", 0.7543, 0.7969, 0.8488], ["N", 0.4647, 0.2688, 0.7753], ["O", 0.0259, 0.5118, 0.9631], ["O", 0.6102, 0.8409, 0.8249], ["Al", 0.3272, 0.8309, 0.6561], ["O", 0.7203, 0.5416, 0.7709], ["O", 0.6881, 0.5775, 0.8392], ["O", 0.6881, 0.3481, 0.9646], ["Al", 0.2969, 0.8768, 0.8734], ["N", 0.6764, 0.4044, 0.9088], ["Al", 0.2948, 0.1262, 0.7498], ["O", 0.4896, 0.2357, 0.8472], ["O", 0.3205, 0.7736, 0.7515], ["Al", 0.7461, 0.1539, 0.8154], ["Al", 0.153, 0.9949, 0.6526], ["O", 0.6649, 0.8306, 0.6376], ["Al", 0.3387, 0.3358, 0.9434], ["Ho", 0.9051, 0.7626, 0.7717], ["Ho", 0.4056, 0.7854, 0.8035], ["Ho", 0.3138, 0.3375, 0.6641], ["O", 0.0919, 0.4249, 0.9153], ["O", 0.9137, 0.6281, 0.6876], ["Ho", 0.0421, 0.4971, 0.8165], ["N", 0.0278, 0.6607, 0.7477], ["O", 0.8256, 0.849, 0.7416], ["N", 0.4213, 0.067, 0.7371], ["Ho", 0.0982, 0.8145, 0.7066], ["Al", 0.4192, 0.9064, 0.7242], ["O", 0.8077, 0.3406, 0.8138], ["Ho", 0.8077, 0.5631, 0.8764], ["N", 0.4965, 0.5121, 0.6412], ["N", 0.1774, 0.8632, 0.9583], ["O", 0.0972, 0.4155, 0.7741], ["N", 0.212, 0.8281, 0.802], ["Ho", 0.9819, 0.7352, 0.9323], ["O", 0.0112, 0.9835, 0.6337], ["Al", 0.5564, 0.1569, 0.7653], ["Al", 0.185, 0.0249, 0.9471], ["N", 0.8294, 0.7591, 0.8969], ["O", 0.6126, 0.4313, 0.7178], ["N", 0.5337, 0.0219, 0.9574], ["Al", 0.1635, 0.4916, 0.9489], ["O", 0.2199, 0.4105, 0.7028], ["Ho", 0.6731, 0.5261, 0.6664], ["O", 0.3156, 0.6487, 0.9575], ["N", 0.3716, 0.0182, 0.899], ["N", 0.1333, 0.9451, 0.7496], ["Al", 0.5834, 0.9214, 0.8556], ["Al", 0.516, 0.6826, 0.6533], ["O", 0.2958, 0.2856, 0.9084], ["Al", 0.3046, 0.3658, 0.7286], ["Ho", 0.0124, 0.3512, 0.6666], ["Ho", 0.1493, 0.5284, 0.7364], ["Ho", 0.7256, 0.139, 0.7065], ["O", 0.1908, 0.224, 0.7523], ["Al", 0.0031, 0.1644, 0.9491], ["N", 0.8648, 0.1912, 0.9617], ["Al", 0.6483, 0.4578, 0.9447], ["O", 0.9003, 0.1354, 0.8135], ["N", 0.4286, 0.5112, 0.7515], ["Al", 0.7018, 0.0469, 0.9451], ["Ho", 0.9139, 0.1961, 0.877], ["O", 0.1925, 0.9292, 0.8529], ["Al", 0.1869, 0.8142, 0.7641], ["Ho", 0.259, 0.3773, 0.7925], ["Ho", 0.6025, 0.7426, 0.728], ["Ho", 0.8481, 0.3629, 0.9352], ["Al", 0.9827, 0.6549, 0.6513], ["N", 0.5032, 0.4898, 0.9539], ["O", 0.974, 0.6385, 0.8371], ["O", 0.6173, 0.833, 0.8827], ["Ho", 0.8357, 0.4848, 0.7289], ["O", 0.9914, 0.5083, 0.6398], ["O", 0.0718, 0.9814, 0.6875], ["N", 0.3588, 0.6932, 0.6443], ["N", 0.5701, 0.0745, 0.7972], ["Ho", 0.6446, 0.3968, 0.814], ["O", 0.1029, 0.9675, 0.9126], ["Al", 0.4984, 0.1645, 0.6513], ["O", 0.9573, 0.1029, 0.9145], ["O", 0.1934, 0.1794, 0.8197], ["Ho", 0.8538, 0.9895, 0.6579], ["O", 0.9086, 0.1198, 0.6971], ["O", 0.2455, 0.7157, 0.8899], ["O", 0.4188, 0.8996, 0.8461], ["O", 0.9543, 0.3991, 0.7108], ["O", 0.6906, 0.2596, 0.7404], ["O", 0.8295, 0.1641, 0.6431], ["O", 0.8376, 0.6575, 0.6365], ["O", 0.3226, 0.1835, 0.9609], ["Ho", 0.0092, 0.0493, 0.7277], ["Ho", 0.5788, 0.1897, 0.8887], ["Al", 0.1025, 0.5441, 0.8891], ["O", 0.7012, 0.1069, 0.8536], ["Al", 0.5516, 0.4442, 0.7551], ["N", 0.9668, 0.0273, 0.8622], ["O", 0.7984, 0.6294, 0.9585], ["O", 0.0323, 0.4224, 0.8603], ["O", 0.634, 0.3297, 0.6388], ["N", 0.6899, 0.8743, 0.9537], ["Al", 0.0107, 0.0676, 0.8247], ["Al", 0.5128, 0.2374, 0.7155], ["Al", 0.9476, 0.9531, 0.898], ["O", 0.9733, 0.5755, 0.9045], ["O", 0.5723, 0.1917, 0.6857], ["O", 0.7429, 0.1579, 0.9106], ["O", 0.2797, 0.5669, 0.8139], ["N", 0.325, 0.1494, 0.6439], ["N", 0.5877, 0.9244, 0.7179], ["Al", 0.0775, 0.8128, 0.8272], ["O", 0.3518, 0.2457, 0.7126], ["N", 0.1412, 0.3045, 0.6407], ["Ho", 0.2475, 0.1302, 0.8785], ["O", 0.6072, 0.6796, 0.6858], ["Ho", 0.6283, 0.7167, 0.9229], ["Ho", 0.3735, 0.0674, 0.817], ["Ho", 0.3577, 0.8631, 0.9354], ["O", 0.1758, 0.3349, 0.9598], ["O", 0.0395, 0.0358, 0.9631], ["O", 0.4695, 0.9961, 0.6406], ["O", 0.9611, 0.8793, 0.8138]]}, "structure_after_r2scan": {"lattice_angstrom": [[9.567, 5.524, 0.0], [-9.567, 5.524, 0.0], [0.0, 0.0, 46.749]], "sites_fractional": [["Ga", 0.9971, 0.4967, 0.5995], ["Ga", 0.1616, 0.8281, 0.6012], ["Ga", 0.0021, 0.9983, 0.5958], ["Ga", 0.1593, 0.3274, 0.6017], ["Ga", 0.3312, 0.6617, 0.6044], ["Ga", 0.328, 0.1639, 0.6019], ["Ga", 0.4937, 0.4965, 0.6007], ["Ga", 0.663, 0.8307, 0.5985], ["Ga", 0.4931, 0.9927, 0.5999], ["Ga", 0.6612, 0.3338, 0.5998], ["Ga", 0.8278, 0.6643, 0.5974], ["Ga", 0.8291, 0.1679, 0.6018], ["N", 0.1661, 0.6644, 0.5877], ["N", 0.3272, 0.9957, 0.587], ["N", 0.1675, 0.1664, 0.5854], ["N", 0.3266, 0.4972, 0.5871], ["N", 0.496, 0.8302, 0.5865], ["N", 0.4935, 0.3297, 0.5863], ["N", 0.6621, 0.6641, 0.5855], ["N", 0.8318, 0.0011, 0.5871], ["N", 0.6608, 0.1635, 0.5878], ["N", 0.8296, 0.4961, 0.586], ["N", 0.9981, 0.8276, 0.5851], ["N", 0.9936, 0.3302, 0.5865], ["Ga", 0.1678, 0.6668, 0.5455], ["Ga", 0.3321, 0.9998, 0.5451], ["Ga", 0.1686, 0.1684, 0.5443], ["Ga", 0.3322, 0.5002, 0.5456], ["Ga", 0.4983, 0.8323, 0.5449], ["Ga", 0.4985, 0.3329, 0.5449], ["Ga", 0.6654, 0.6658, 0.5441], ["Ga", 0.8327, 0.0008, 0.5447], ["Ga", 0.666, 0.1662, 0.5452], ["Ga", 0.833, 0.4989, 0.5443], ["Ga", 0.0006, 0.8322, 0.5438], ["Ga", 0.9997, 0.3329, 0.5449], ["N", 0.0, 0.5, 0.5309], ["N", 0.1667, 0.8333, 0.5309], ["N", 0.0, 0.0, 0.5309], ["N", 0.1667, 0.3333, 0.5309], ["N", 0.3333, 0.6667, 0.5309], ["N", 0.3333, 0.1667, 0.5309], ["N", 0.5, 0.5, 0.5309], ["N", 0.6667, 0.8333, 0.5309], ["N", 0.5, 0.0, 0.5309], ["N", 0.6667, 0.3333, 0.5309], ["N", 0.8333, 0.6667, 0.5309], ["N", 0.8333, 0.1667, 0.5309], ["Ga", 0.0, 0.5, 0.4891], ["Ga", 0.1667, 0.8333, 0.4891], ["Ga", 0.0, 0.0, 0.4891], ["Ga", 0.1667, 0.3333, 0.4891], ["Ga", 0.3333, 0.6667, 0.4891], ["Ga", 0.3333, 0.1667, 0.4891], ["Ga", 0.5, 0.5, 0.4891], ["Ga", 0.6667, 0.8333, 0.4891], ["Ga", 0.5, 0.0, 0.4891], ["Ga", 0.6667, 0.3333, 0.4891], ["Ga", 0.8333, 0.6667, 0.4891], ["Ga", 0.8333, 0.1667, 0.4891], ["N", 0.1667, 0.6667, 0.4754], ["N", 0.3333, 1.0, 0.4754], ["N", 0.1667, 0.1667, 0.4754], ["N", 0.3333, 0.5, 0.4754], ["N", 0.5, 0.8333, 0.4754], ["N", 0.5, 0.3333, 0.4754], ["N", 0.6667, 0.6667, 0.4754], ["N", 0.8333, 1.0, 0.4754], ["N", 0.6667, 0.1667, 0.4754], ["N", 0.8333, 0.5, 0.4754], ["N", 0.0, 0.8333, 0.4754], ["N", 1.0, 0.3333, 0.4754], ["Ga", 0.1667, 0.6667, 0.4335], ["Ga", 0.3333, 1.0, 0.4335], ["Ga", 0.1667, 0.1667, 0.4335], ["Ga", 0.3333, 0.5, 0.4335], ["Ga", 0.5, 0.8333, 0.4335], ["Ga", 0.5, 0.3333, 0.4335], ["Ga", 0.6667, 0.6667, 0.4335], ["Ga", 0.8333, 1.0, 0.4335], ["Ga", 0.6667, 0.1667, 0.4335], ["Ga", 0.8333, 0.5, 0.4335], ["Ga", 0.0, 0.8333, 0.4335], ["Ga", 1.0, 0.3333, 0.4335], ["N", 0.0, 0.5, 0.4198], ["N", 0.1667, 0.8333, 0.4198], ["N", 0.0, 0.0, 0.4198], ["N", 0.1667, 0.3333, 0.4198], ["N", 0.3333, 0.6667, 0.4198], ["N", 0.3333, 0.1667, 0.4198], ["N", 0.5, 0.5, 0.4198], ["N", 0.6667, 0.8333, 0.4198], ["N", 0.5, 0.0, 0.4198], ["N", 0.6667, 0.3333, 0.4198], ["N", 0.8333, 0.6667, 0.4198], ["N", 0.8333, 0.1667, 0.4198], ["Ga", 0.0, 0.5, 0.378], ["Ga", 0.1667, 0.8333, 0.378], ["Ga", 0.0, 0.0, 0.378], ["Ga", 0.1667, 0.3333, 0.378], ["Ga", 0.3333, 0.6667, 0.378], ["Ga", 0.3333, 0.1667, 0.378], ["Ga", 0.5, 0.5, 0.378], ["Ga", 0.6667, 0.8333, 0.378], ["Ga", 0.5, 0.0, 0.378], ["Ga", 0.6667, 0.3333, 0.378], ["Ga", 0.8333, 0.6667, 0.378], ["Ga", 0.8333, 0.1667, 0.378], ["N", 0.1667, 0.6667, 0.3643], ["N", 0.3333, 1.0, 0.3643], ["N", 0.1667, 0.1667, 0.3643], ["N", 0.3333, 0.5, 0.3643], ["N", 0.5, 0.8333, 0.3643], ["N", 0.5, 0.3333, 0.3643], ["N", 0.6667, 0.6667, 0.3643], ["N", 0.8333, 1.0, 0.3643], ["N", 0.6667, 0.1667, 0.3643], ["N", 0.8333, 0.5, 0.3643], ["N", 0.0, 0.8333, 0.3643], ["N", 1.0, 0.3333, 0.3643], ["H", 0.3333, 1.0, 0.3424], ["H", 0.1667, 0.1667, 0.3424], ["H", 0.3333, 0.5, 0.3424], ["H", 0.5, 0.8333, 0.3424], ["H", 0.6667, 0.6667, 0.3424], ["H", 0.6667, 0.1667, 0.3424], ["H", 0.8333, 0.5, 0.3424], ["H", 0.0, 0.8333, 0.3424], ["H", 1.0, 0.3333, 0.3424], ["Ga", 0.0047, 0.5058, 0.0026], ["Ga", 0.1717, 0.8382, 0.9986], ["Ga", 0.0016, 0.0013, 0.0024], ["Ga", 0.1707, 0.3338, 0.0037], ["Ga", 0.3381, 0.6709, 0.9989], ["Ga", 0.3394, 0.1703, 0.0016], ["Ga", 0.5045, 0.5041, 0.996], ["Ga", 0.672, 0.8418, 0.9945], ["Ga", 0.5085, 0.0067, 0.9972], ["Ga", 0.6709, 0.3327, 0.0031], ["Ga", 0.8285, 0.6628, 0.999], ["Ga", 0.8395, 0.173, 0.0011], ["N", 0.1736, 0.6735, 0.0137], ["N", 0.339, 0.0039, 0.0134], ["N", 0.171, 0.1684, 0.0152], ["N", 0.339, 0.5034, 0.0125], ["N", 0.504, 0.835, 0.0122], ["N", 0.5037, 0.3391, 0.0136], ["N", 0.6666, 0.671, 0.0114], ["N", 0.8356, 0.0016, 0.0139], ["N", 0.6714, 0.168, 0.0151], ["N", 0.8377, 0.5047, 0.0147], ["N", 0.9986, 0.8306, 0.0126], ["N", 0.0075, 0.3396, 0.0152], ["Ga", 0.1687, 0.6686, 0.0554], ["Ga", 0.3349, 0.0002, 0.055], ["Ga", 0.1672, 0.1665, 0.0566], ["Ga", 0.3356, 0.5019, 0.0551], ["Ga", 0.5014, 0.8341, 0.0541], ["Ga", 0.5002, 0.3348, 0.0554], ["Ga", 0.6662, 0.6681, 0.054], ["Ga", 0.832, 0.999, 0.0552], ["Ga", 0.6664, 0.1655, 0.056], ["Ga", 0.834, 0.5013, 0.0561], ["Ga", 0.9996, 0.832, 0.055], ["Ga", 0.0001, 0.3335, 0.0565], ["N", 0.0, 0.5, 0.0692], ["N", 0.1667, 0.8333, 0.0692], ["N", 0.0, 0.0, 0.0692], ["N", 0.1667, 0.3333, 0.0692], ["N", 0.3333, 0.6667, 0.0692], ["N", 0.3333, 0.1667, 0.0692], ["N", 0.5, 0.5, 0.0692], ["N", 0.6667, 0.8333, 0.0692], ["N", 0.5, 0.0, 0.0692], ["N", 0.6667, 0.3333, 0.0692], ["N", 0.8333, 0.6667, 0.0692], ["N", 0.8333, 0.1667, 0.0692], ["Ga", 0.0, 0.5, 0.1111], ["Ga", 0.1667, 0.8333, 0.1111], ["Ga", 0.0, 0.0, 0.1111], ["Ga", 0.1667, 0.3333, 0.1111], ["Ga", 0.3333, 0.6667, 0.1111], ["Ga", 0.3333, 0.1667, 0.1111], ["Ga", 0.5, 0.5, 0.1111], ["Ga", 0.6667, 0.8333, 0.1111], ["Ga", 0.5, 0.0, 0.1111], ["Ga", 0.6667, 0.3333, 0.1111], ["Ga", 0.8333, 0.6667, 0.1111], ["Ga", 0.8333, 0.1667, 0.1111], ["N", 0.1667, 0.6667, 0.1248], ["N", 0.3333, 1.0, 0.1248], ["N", 0.1667, 0.1667, 0.1248], ["N", 0.3333, 0.5, 0.1248], ["N", 0.5, 0.8333, 0.1248], ["N", 0.5, 0.3333, 0.1248], ["N", 0.6667, 0.6667, 0.1248], ["N", 0.8333, 1.0, 0.1248], ["N", 0.6667, 0.1667, 0.1248], ["N", 0.8333, 0.5, 0.1248], ["N", 0.0, 0.8333, 0.1248], ["N", 1.0, 0.3333, 0.1248], ["Ga", 0.1667, 0.6667, 0.1667], ["Ga", 0.3333, 1.0, 0.1667], ["Ga", 0.1667, 0.1667, 0.1667], ["Ga", 0.3333, 0.5, 0.1667], ["Ga", 0.5, 0.8333, 0.1667], ["Ga", 0.5, 0.3333, 0.1667], ["Ga", 0.6667, 0.6667, 0.1667], ["Ga", 0.8333, 1.0, 0.1667], ["Ga", 0.6667, 0.1667, 0.1667], ["Ga", 0.8333, 0.5, 0.1667], ["Ga", 0.0, 0.8333, 0.1667], ["Ga", 1.0, 0.3333, 0.1667], ["N", 0.0, 0.5, 0.1804], ["N", 0.1667, 0.8333, 0.1804], ["N", 0.0, 0.0, 0.1804], ["N", 0.1667, 0.3333, 0.1804], ["N", 0.3333, 0.6667, 0.1804], ["N", 0.3333, 0.1667, 0.1804], ["N", 0.5, 0.5, 0.1804], ["N", 0.6667, 0.8333, 0.1804], ["N", 0.5, 0.0, 0.1804], ["N", 0.6667, 0.3333, 0.1804], ["N", 0.8333, 0.6667, 0.1804], ["N", 0.8333, 0.1667, 0.1804], ["Ga", 0.0, 0.5, 0.2222], ["Ga", 0.1667, 0.8333, 0.2222], ["Ga", 0.0, 0.0, 0.2222], ["Ga", 0.1667, 0.3333, 0.2222], ["Ga", 0.3333, 0.6667, 0.2222], ["Ga", 0.3333, 0.1667, 0.2222], ["Ga", 0.5, 0.5, 0.2222], ["Ga", 0.6667, 0.8333, 0.2222], ["Ga", 0.5, 0.0, 0.2222], ["Ga", 0.6667, 0.3333, 0.2222], ["Ga", 0.8333, 0.6667, 0.2222], ["Ga", 0.8333, 0.1667, 0.2222], ["N", 0.1667, 0.6667, 0.2359], ["N", 0.3333, 1.0, 0.2359], ["N", 0.1667, 0.1667, 0.2359], ["N", 0.3333, 0.5, 0.2359], ["N", 0.5, 0.8333, 0.2359], ["N", 0.5, 0.3333, 0.2359], ["N", 0.6667, 0.6667, 0.2359], ["N", 0.8333, 1.0, 0.2359], ["N", 0.6667, 0.1667, 0.2359], ["N", 0.8333, 0.5, 0.2359], ["N", 0.0, 0.8333, 0.2359], ["N", 1.0, 0.3333, 0.2359], ["H", 0.3333, 1.0, 0.2577], ["H", 0.1667, 0.1667, 0.2577], ["H", 0.3333, 0.5, 0.2577], ["H", 0.5, 0.8333, 0.2577], ["H", 0.6667, 0.6667, 0.2577], ["H", 0.6667, 0.1667, 0.2577], ["H", 0.8333, 0.5, 0.2577], ["H", 0.0, 0.8333, 0.2577], ["H", 1.0, 0.3333, 0.2577], ["N", 0.1503, 0.8183, 0.6452], ["O", 0.2957, 0.8337, 0.6948], ["Ho", 0.7442, 0.7842, 0.8495], ["N", 0.4521, 0.2523, 0.7783], ["O", 0.0207, 0.5071, 0.963], ["O", 0.5942, 0.8207, 0.8261], ["Al", 0.3246, 0.8266, 0.6566], ["O", 0.7056, 0.528, 0.7737], ["O", 0.6774, 0.5648, 0.8408], ["O", 0.6886, 0.346, 0.9645], ["Al", 0.2866, 0.8646, 0.8743], ["N", 0.6705, 0.3941, 0.9086], ["Al", 0.2826, 0.1062, 0.7552], ["O", 0.4736, 0.22, 0.849], ["O", 0.3064, 0.7631, 0.7516], ["Al", 0.7294, 0.1388, 0.8162], ["Al", 0.1522, 0.9905, 0.6537], ["O", 0.6668, 0.8286, 0.6385], ["Al", 0.3357, 0.3305, 0.9436], ["Ho", 0.8911, 0.7447, 0.7725], ["Ho", 0.3923, 0.7704, 0.8043], ["Ho", 0.3116, 0.3418, 0.6629], ["O", 0.0868, 0.4167, 0.9158], ["O", 0.909, 0.6171, 0.6882], ["Ho", 0.0254, 0.4789, 0.8171], ["N", 0.0124, 0.6419, 0.7495], ["O", 0.819, 0.8323, 0.7412], ["N", 0.4156, 0.068, 0.7371], ["Ho", 0.0898, 0.8001, 0.7079], ["Al", 0.4109, 0.8993, 0.7253], ["O", 0.7903, 0.3261, 0.8169], ["Ho", 0.8012, 0.5543, 0.8768], ["N", 0.4995, 0.5117, 0.6408], ["N", 0.1737, 0.8593, 0.9583], ["O", 0.0843, 0.3986, 0.7735], ["N", 0.2051, 0.8166, 0.8031], ["Ho", 0.9797, 0.7281, 0.9316], ["O", 0.0114, 0.9816, 0.6348], ["Al", 0.552, 0.1499, 0.7662], ["Al", 0.1798, 0.0208, 0.9468], ["N", 0.8255, 0.7497, 0.8971], ["O", 0.6025, 0.4065, 0.7215], ["N", 0.5298, 0.0145, 0.9577], ["Al", 0.1595, 0.4879, 0.949], ["O", 0.2086, 0.4067, 0.7032], ["Ho", 0.6709, 0.5196, 0.6662], ["O", 0.3109, 0.6458, 0.9578], ["N", 0.3675, 0.0094, 0.8993], ["N", 0.1236, 0.9271, 0.7511], ["Al", 0.57, 0.9032, 0.8565], ["Al", 0.5172, 0.6801, 0.6539], ["O", 0.2869, 0.2713, 0.9093], ["Al", 0.2979, 0.3561, 0.7269], ["Ho", 0.0026, 0.3439, 0.6667], ["Ho", 0.1368, 0.5144, 0.7363], ["Ho", 0.72, 0.1308, 0.7103], ["O", 0.1909, 0.2081, 0.7501], ["Al", 0.001, 0.1619, 0.9479], ["N", 0.8616, 0.1859, 0.9614], ["Al", 0.6461, 0.4524, 0.9443], ["O", 0.8833, 0.1224, 0.8141], ["N", 0.418, 0.4953, 0.7519], ["Al", 0.6977, 0.0395, 0.9451], ["Ho", 0.9, 0.1811, 0.8763], ["O", 0.1809, 0.9159, 0.8541], ["Al", 0.1709, 0.7939, 0.7658], ["Ho", 0.2452, 0.3667, 0.7916], ["Ho", 0.5963, 0.7312, 0.7288], ["Ho", 0.844, 0.3557, 0.9349], ["Al", 0.9797, 0.649, 0.652], ["N", 0.5014, 0.4858, 0.9538], ["O", 0.9658, 0.625, 0.8373], ["O", 0.6076, 0.8186, 0.8839], ["Ho", 0.8238, 0.4646, 0.7306], ["O", 0.9901, 0.5037, 0.6402], ["O", 0.0701, 0.9692, 0.6889], ["N", 0.3593, 0.6901, 0.6449], ["N", 0.5544, 0.0562, 0.7979], ["Ho", 0.6292, 0.3838, 0.816], ["O", 0.0984, 0.9609, 0.9123], ["Al", 0.4978, 0.1607, 0.6518], ["O", 0.9524, 0.096, 0.9136], ["O", 0.1742, 0.1698, 0.8175], ["Ho", 0.8539, 0.995, 0.6573], ["O", 0.8981, 0.106, 0.698], ["O", 0.2339, 0.7044, 0.8909], ["O", 0.4057, 0.8824, 0.8469], ["O", 0.9441, 0.3873, 0.7108], ["O", 0.7084, 0.2461, 0.7469], ["O", 0.8274, 0.1639, 0.6424], ["O", 0.8341, 0.6505, 0.637], ["O", 0.3191, 0.1784, 0.9612], ["Ho", 0.0028, 0.0335, 0.7273], ["Ho", 0.575, 0.1796, 0.8889], ["Al", 0.0933, 0.5316, 0.8892], ["O", 0.6849, 0.0894, 0.8545], ["Al", 0.5395, 0.4273, 0.7571], ["N", 0.9475, 0.011, 0.8616], ["O", 0.7971, 0.6265, 0.958], ["O", 0.0215, 0.4089, 0.8607], ["O", 0.6326, 0.3266, 0.6394], ["N", 0.6893, 0.8689, 0.9539], ["Al", 0.9951, 0.0546, 0.8243], ["Al", 0.4845, 0.223, 0.7127], ["Al", 0.9429, 0.9455, 0.8974], ["O", 0.9641, 0.5626, 0.9046], ["O", 0.5701, 0.1828, 0.6866], ["O", 0.7373, 0.1496, 0.9105], ["O", 0.2629, 0.5526, 0.8136], ["N", 0.3239, 0.1483, 0.6443], ["N", 0.5797, 0.9146, 0.7211], ["Al", 0.068, 0.8007, 0.8278], ["O", 0.348, 0.2565, 0.7049], ["N", 0.1328, 0.2998, 0.6407], ["Ho", 0.251, 0.1217, 0.8788], ["O", 0.5988, 0.6667, 0.6869], ["Ho", 0.6282, 0.7103, 0.9239], ["Ho", 0.3692, 0.0496, 0.8186], ["Ho", 0.3532, 0.8585, 0.9361], ["O", 0.1739, 0.3325, 0.96], ["O", 0.0375, 0.035, 0.9628], ["O", 0.466, 0.9921, 0.6408], ["O", 0.949, 0.8637, 0.8139]]}, "definitions": "The barrier for holes is the channel's valence edge less the insulator's, and that for electrons is the insulator's conduction edge less the channel's. By our own rule, the glass's valence edge passes over one filled level for every 20 anions, which in oxides usually puts it 0.2 to 0.7 eV under the highest, and with nitrogen can put it further. Its conduction edge passes over up to as many empty levels that are spread over fewer than ten atoms.", "run_times": ["r²SCAN and HSE06 on the channel's crystal in our DFT code (4 atoms): 11 s on 16 vCPUs (Intel Xeon).", "melt, quench and vibrations of the glass with PET-MAD, 6 runs (115 atoms): 997 to 1,130 s each on 4 vCPUs (Intel Xeon).", "r²SCAN relaxation of the glass in our DFT code, 6 runs (115 atoms): 181 to 377 s each on 16 vCPUs (AMD EPYC).", "levels of the glass in our DFT code, once with HSE06 and twice with dielectric-dependent PBE0, 6 runs (115 atoms): 211 to 402 s each on 16 vCPUs (AMD EPYC).", "melt and quench of the insulator on the channel with PET-MAD, 10 runs (291 atoms): 711 to 1,648 s each on 16 vCPUs (AMD EPYC, Intel Xeon).", "r²SCAN relaxation of the stack in our DFT code, 10 runs (381 atoms): 417 to 1,278 s each on 16 vCPUs (AMD EPYC, Intel Xeon)."]}